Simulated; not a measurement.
{"formula": "Sr3MgIn2", "space_group": "Cmmm", "property": "optical response and colour of a metal", "method": {"name": "r²SCAN", "program": "dft", "known_error": "In our tests on 21 metals, its reflectance near 633 nm missed the measured one by 4 percentage points in the median, but by 19 to 28 in copper, TiN and AuAl₂, and in an earlier test by 38 in VN."}, "notes": ["The spectrum is that of independent particles, without local fields or spin–orbit coupling. The free electrons' damping isn't calculated, but taken as 0.1 eV. The transitions between bands are smeared by 0.1 eV, and their lifetimes, which would smooth peaks and dips, are left out.", "A reflectance is a flat surface's at normal incidence, and the colour is that of its mirror reflection in daylight. They and ε are means over polarisations. The film is free-standing and has that mean ε, and the sunlight is AM1.5G. The sphere is far smaller than the wavelength, and a value for a range is a mean over photon energy.", "The lowest plasmon is taken as the first energy at which ε₁ rises through zero with an ε₂ under 2, or under 5 if that zero is sharp. The strongest peak of energy loss can lie far higher. Over 8 eV ε₁ often grazes zero, so the plasmon can be many eV wide, and another zero could have counted. Its energy hasn't been tested against measurement."], "structure": {"cell": {"a": 5.802, "b": 17.459, "c": 4.066}, "sites": [["Sr", "2a", 0, 0, 0], ["Sr", "4i", 0, 0.3273, 0], ["Mg", "2c", 0.5, 0, 0.5], ["In", "4j", 0, 0.1594, 0.5]], "relaxed_in": "r²SCAN", "starting_structure": "a calculated one from the Alexandria database"}, "values": {"unscreened_plasma_energy_of_free_electrons_eV": 4.75, "least_unscreened_plasma_energy_over_polarisations_eV": 4.52, "polarisation_of_plasmon_and_onset": "none, as they are those of the mean ε", "lowest_plasmon_eV": 9.91, "interband_onset_eV": null, "reflectance_percent": {"450 nm": 61, "550 nm": 60, "633 nm": 60, "650 nm": 59}, "permittivity_at_633_nm": {"ε1": -6.8, "ε2": 15}, "interband_ε2": {"0.5 eV": 32, "0.75 eV": 12, "1 eV": 12, "1.25 eV": 15, "1.5 eV": 15, "2 eV": 14, "3 eV": 5.3, "5 eV": 3.0}, "plasmonic_quality_−ε1/ε2_at_633_nm": 0.45, "colour_CIELAB": {"L*": 82, "a*": -1, "b*": 0, "C*": 1}, "sunlight_absorbed_by_an_opaque_piece_percent": 37, "daylight_through_a_10_nm_film_percent": 34, "width_of_hyperbolic_range_eV": 0.0, "absorption_of_a_small_sphere_in_water_um2_per_um3": {"400 to 700 nm": 30, "700 to 1350 nm": 8.4}, "mean_interband_ε2_from_800_to_2500_nm": 15}, "ground_state": {"method": "r²SCAN", "program": "dft", "energy_above_hull_meV_per_atom": 40, "magnetic_order": "none"}, "notes_on_the_results": {"notes": ["The free electrons' plasma energy is 4.75 eV (4.7 along a, 4.5 along b and 5.0 along c). With the transitions between bands, the lowest plasmon lies at 9.91 eV, where the mean ε₁ rises through zero and ε₂, with the free electrons' part, is 0.28.", "Up to 8 eV, the mean ε₂ of the transitions between bands has a local peak of 16 at 1.7 eV. It is already over 1 at 0.3 eV, the lowest energy that is looked at, so no onset is given. A clear window, in which it stays under 1 just above the plasmon, is looked for only where the plasmon lies under 5 eV.", "At 633 nm, depending on the polarisation, it reflects 61% along a, 61% along b and 58% along c, a contrast of 4 points by the unrounded values.", "The absorption of a small sphere of it in water has no strong, clear peak between 0.5 and 5 eV, but rises to 147 μm² per μm³ by 5 eV. The sphere's plasmon needs ε₁ near −3.5 and a small ε₂.", "From 1.39 eV to 1.48 eV, ε₁ is negative for one polarisation and positive for another. But to count as hyperbolic it has to be larger in size than ε₂ in both, and no such range is 0.05 eV wide. Within that stretch it comes nearest at 1.44 eV, where ε is 0.37 + 17i along a, −5.6 + 17i along b and −8.8 + 13i along c."]}, "run_times": {"this_property": ["r²SCAN single point with independent-particle optics (6 atoms, 288 k-points, 106 bands, k·p interpolation between the k-points): 78 s on 4 vCPUs (Intel Xeon)."]}}